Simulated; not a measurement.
{"formula": "Mg6MnSe8", "space_group": "Fm-3m", "property": "dielectric response", "method": {"name": "r²SCAN finite displacements for the vibrations and the Born charges, by forces and Berry phases, and HSE06 perturbation theory for the electronic permittivity, at 0 K, in its magnetic order and averaged over that order's domains", "program": "dft", "known_error": "In our tests of this method on magnetic insulators in which HSE06 gave a value, most of them with a U, the electronic permittivity was typically 5% from the measured one (12 crystals, whose mean errors reached 10%), and the static one typically 7% (15, many measured at room temperature, whose mean errors reached 21%)."}, "notes": ["Perturbation theory here doesn't take r²SCAN with spin, so the electronic permittivity is HSE06's, on the same structure.", "The indices and the reflectance, at normal incidence, hold well below the gap and above the vibrations, and the polarisability is by Clausius and Mossotti's relation.", "Tensors have x along a and y in the plane of a and b, and a Born tensor is that of the atom at its site's listed position, with a row for each direction of the field. An element's sites are numbered in the structure's order.", "The listed frequencies are harmonic, at Γ and transverse, with each degenerate set given once. Stability away from Γ wasn't calculated.", "The remaining notes are on the crystal's structure and ground state.", "r²SCAN can choose the wrong magnetic order, or give one to a crystal that really has none."], "caution": "Some of these results are doubtful; see the notes after them.", "structure": {"cell": {"a": 10.858}, "sites": [["Mg", "24d", 0, 0.25, 0.25], ["Mn", "4a", 0, 0, 0], ["Se", "8c", 0.25, 0.25, 0.25], ["Se", "24e", 0.2344, 0, 0]], "relaxed_in": "r²SCAN", "starting_structure": "a calculated one from the Alexandria database"}, "values": {"static_permittivity": 15.4, "electronic_permittivity": 7.23, "ionic_permittivity": 8.17, "refractive_index": 2.69, "principal_refractive_indices": [2.688, 2.688, 2.688], "birefringence": 0.0, "reflectance_below_the_gap": 0.209, "electronic_polarisability_Å3_per_formula_unit": 51.6, "static_permittivity_tensor": [[15.4, 0, 0], [0, 15.4, 0], [0, 0, 15.4]], "electronic_permittivity_tensor": [[7.23, 0, 0], [0, 7.23, 0], [0, 0, 7.23]], "born_charges_e": [{"site": "Mg", "mean": 2.32, "tensor": [[2.45, 0, 0], [0, 2.25, 1.35], [0, 1.35, 2.25]]}, {"site": "Mn", "mean": 1.57}, {"site": "Se1", "mean": -2.34}, {"site": "Se2", "mean": -1.8, "tensor": [[-2.07, 0, 0], [0, -1.67, 0], [0, 0, -1.67]]}], "infrared_active_frequencies_cm-1": [91, 129, 196, 210, 232, 290], "permittivity_that_each_adds": [0.94, 0.54, 1.31, 4.47, 0.78, 0.13], "other_optical_frequencies_cm-1": [85, 112, 117, 126, 157, 184, 188, 193, 216, 337], "highest_polar_longitudinal_frequency_cm-1": 306}, "ground_state": {"method": "r²SCAN", "program": "dft", "energy_above_hull_meV_per_atom": 29, "magnetic_order": "antiferromagnetic"}, "notes_on_the_results": {"notes": ["Of the 8.17 that the ions add to the mean permittivity, 4.47 comes from the vibration at 210 cm⁻¹ (kinetic energy 54% Mg, 25% Mn and 21% Se), 1.31 from that at 196 cm⁻¹ (59% Mg, 26% Se and 15% Mn) and 0.94 from that at 91 cm⁻¹ (75% Se and 16% Mg). The polar vibrations' mean frequency, weighted by what each adds and taken over inverse squares, is 165 cm⁻¹.", "The lowest optical vibration's kinetic energy is 66% Se and 34% Mg, and the highest one's 100% Mg.", "Where the gap without exact exchange is narrow or closed, as it is here, HSE06's electronic permittivity can be far off.", "The structure's symmetry forbids piezoelectricity.", "A comparison in PBEsol, with a U of 3.9 eV on Mn, on the crystal relaxed again, gave no result. In PBEsol+U the crystal has no gap, so it screens a steady field completely. That relaxation, and any run in PBEsol with phonons or Berry phases, count in this record's times, but not in its values.", "The remaining notes are on the crystal's structure and ground state.", "Without a U, the gap in r²SCAN of a compound with moments on an open d shell can be several times too narrow."]}, "run_times": {"this_property": ["r²SCAN finite-difference Γ-point phonons with their ground state (30 atoms, 64 k-points, spin-polarised): 7.9 min on 16 vCPUs (AMD EPYC).", "r²SCAN single point with Berry-phase polarisation, 15 runs (30 atoms, 100 k-points, spin-polarised): 28 s to 3.8 min each on 16 vCPUs, summing to 23 min.", "HSE06 single point (30 atoms, 18 k-points, spin-polarised): 1.7 min on 16 vCPUs (Intel Xeon).", "HSE06 DFPT permittivity and Born charges with their ground state (30 atoms, 18 k-points, further k-points of its own for the field's response, spin-polarised): 37 min on 32 vCPUs (AMD EPYC).", "PBEsol+U single point, 6 runs (30 atoms, 3×3×3 k-mesh, spin-polarised): 25 to 38 s each on 4 vCPUs (AMD EPYC), summing to 3.0 min.", "PBEsol+U single point (30 atoms, 150 k-points, spin-polarised): 34 s on 16 vCPUs (AMD EPYC).", "PBEsol+U search for the lowest filling of the orbitals (30 atoms, 4 k-points, spin-polarised, light settings): 47 s on 4 vCPUs (AMD EPYC).", "PBEsol+U relaxation, 2 runs (30 atoms, spin-polarised): 23 s (64 k-points, 3 steps) and 27 s (36 k-points, 7 steps) on 16 vCPUs (AMD EPYC).", "PBEsol+U single point with band energies (30 atoms, 150 k-points, bands at 61 k-points, spin-polarised): 64 s on 16 vCPUs (AMD EPYC).", "Together these used 29 vCPU-hours."]}}